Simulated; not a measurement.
{"formula": "In0.889Al0.111As", "space_group": "F-43m", "property": "random alloy", "of": {"alloy": "In1-xAlxAs", "x": 0.111}, "method": {"name": "r²SCAN+rVV10 on a special quasirandom cell of 90 atoms, at 0 K and without the entropy of mixing; the gap is HSE06's without spin–orbit coupling, self-consistent on one k-point, plus what a dense mesh adds in the end members, and with degenerate band edges averaged", "program": "The DFT code, and icet 4.0 for the arrangement", "known_error": "In our tests on 14 alloys of tetrahedral semiconductors, the gap (with spin–orbit coupling, where that was calculated) was on average 0.2 eV narrower than the measured one (mostly at low temperature); outside the nitrides the bowing was on average 0.1 eV off, and usually too small; and six alloys' interaction parameters lay on average 0.03 eV from those fitted to phase diagrams, usually above."}, "notes": ["The gap with spin–orbit coupling is HSE06's, less the 0.10 eV that the coupling takes from the end members' gaps in r²SCAN+rVV10, in proportion.", "The distances are means over each shared site's 4 nearest atoms.", "The formation energy is relative to fcc In, fcc Al and grey As.", "Our list of phases has no other structure of this formula, so none was compared."], "structure": {"cell": {"a": 6.033}, "sites": [[{"In": 0.889, "Al": 0.111}, "4a", 0, 0, 0], ["As", "4c", 0.25, 0.25, 0.25]], "relaxed_in": "r²SCAN+rVV10", "starting_structure": "one between the relaxed InAs and AlAs, both begun in the structure of InAs, which is a measured one from the Crystallography Open Database"}, "values": {"band_gap_eV": 0.67, "band_gap_with_spin_orbit_eV": 0.57, "gap_type": "direct", "valence_top_at": "Γ", "conduction_bottom_at": "Γ", "bowing_at_this_x_eV": 0.33, "end_members_gaps_in_this_structure_eV": {"InAs": 0.43, "AlAs": 2.08}, "mixing_energy_meV_per_atom": 4.0, "interaction_parameter_eV_per_shared_site": 0.081, "formation_energy_eV_per_atom": -0.384, "density_g_per_cm3": 5.44, "volume_Å3_per_atom": 27.45, "volume_above_vegards_law_percent": -0.2, "mean_nearest_neighbour_distances_Å": {"In–As": 2.63, "Al–As": 2.48}}, "ground_state": {"method": "r²SCAN+rVV10", "program": "dft", "energy_above_hull_meV_per_atom": 4}, "notes_on_the_results": {"notes": ["The bowing is of the gap at Γ, which is 0.43 eV in InAs and 2.93 in AlAs.", "The structure is the supercell's average, in InAs's symmetry, and the atoms lie up to 0.20 Å from its sites. A learned potential took the relaxation's first steps, and DFT finished it."]}, "run_times": {"this_property": ["The learned potential PET-MAD, first guess at the structure, which DFT may not use, 2 runs (2 atoms): 10 to 11 s each on 4 vCPUs.", "r²SCAN+rVV10 single point, 8 runs (2 atoms): from 2 s (6×6×6 k-mesh, light settings) to 12 s (6×6×6 k-mesh, spin-polarised) on 4 vCPUs, summing to 38 s.", "r²SCAN+rVV10 relaxation, 2 runs (2 atoms, 4 steps): 3 s (6×6×6 k-mesh) and 22 s (12×12×12 k-mesh) on 4 vCPUs.", "r²SCAN+rVV10 relaxation (90 atoms, 2×2×2 k-mesh, 4 steps): 26 min on 16 vCPUs (Intel Xeon).", "r²SCAN+rVV10 single point with band energies, 9 runs (2 atoms): from 1 s (6×6×6 k-mesh, bands at 12 k-points) to 5 s (7×7×7 k-mesh, bands at 8 k-points) on 4 vCPUs, summing to 22 s.", "r²SCAN+rVV10 single point with band energies (90 atoms, 1 k-point, bands at 5 k-points): 10 min on 16 vCPUs (Intel Xeon).", "The learned potential PET-MAD, relaxations of the shaken end members, with the choice of their supercell (90 atoms): 28 s on 4 vCPUs (Intel Xeon).", "HSE06 single point with band energies, 4 runs (2 atoms, bands at 3 k-points): from 7 s (45 k-points) to 27 s (7×7×7 k-mesh) on 16 vCPUs (AMD EPYC), summing to 64 s.", "icet and the learned potential PET-MAD, search for a special quasirandom structure, and its relaxation to start DFT from (90 atoms): 28 s on 4 vCPUs (Intel Xeon).", "r²SCAN+rVV10+SOC single point with band energies, 2 runs (2 atoms, 45 k-points, bands at 3 k-points): 5 to 7 s each on 4 vCPUs (AMD EPYC).", "HSE06 single point with unfolded bands (90 atoms, 1 k-point, bands at 2 k-points): 15 min on 32 vCPUs (AMD EPYC).", "Together these used 18 vCPU-hours.", "Its runs, timed or not, include those on its pure end members."]}}